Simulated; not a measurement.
{"step": "CHCCCHO* + O* → CHCCCO* + OH*", "face": "Ir(100)", "about": "Part of a network of reactions for the thermal atomic layer deposition of Ir on itself. The slab was cut from the crystal at rev-vdW-DF2's lattice (a = 3.859 Å), and is 7.7 Å thick, with its lowest 60% of atoms held. In rev-vdW-DF2 its surface energy is 22% above that of the lowest face that was tried, (111). In rev-vdW-DF2's tests of this slab with Cl, CO and an adatom, a finer k-mesh than the energies' moved an energy of adsorption by up to 0.009 eV (0.5%), a wider cell (where the site was the same) by 0.02 eV (0.9%), and more held layers by 0.06 eV (3.3%), where the percentages are of those energies' mean size. This face is as it was cut. A real clean Ir(100) takes on a denser, nearly hexagonal top layer, which many adsorbates undo, and which wasn't calculated.", "method": "Plane-wave PAW DFT in our DFT code. rev-vdW-DF2 made the structures and vibrations, from starts that learned potentials proposed, and r²SCAN+rVV10, optB88-vdW and RPBE are single points on those structures. optB88-vdW is close kin to rev-vdW-DF2, so their agreement shows little, and RPBE has no dispersion, so it binds large fragments too weakly. A star marks what is adsorbed. Each fragment is alone in its cell on a clean face, where a film that grows is crowded and rough. Energies are electronic, with no zero-point energy unless they say so. The slab is Ir80, with its lowest 48 atoms held, in a cell of 1.19 nm² by 25 Å, with a dipole correction. Its k-mesh is 2×2 shifted for structures and 3×3 shifted for energies, which are extrapolated from a Gaussian smearing of 0.2 eV. Each energy had a search for lower electronic states. rev-vdW-DF2's also tested for a magnet, and the other methods have spin only where it found one. Wavenumbers are with the slab held still, so by the reduced mass the stretch of a bond to one of its atoms is too low, by up to about half where that atom is much the lighter. Reactants and products are each at their lowest found, and apart, from runs that aren't among those timed here. Atoms count as bonded within 1.22 times the sum of their covalent radii plus 0.1 Å, and hollows of different stacking aren't told apart.", "search": "The learned potential PET-MAD began 18 scans and 40 guesses with the bonds half made, and refined the lowest, which it also tried at 24 other places. Another learned potential climbed from 32 copies of the lowest tops. DFT tried 2 of the lowest paths, and a lower one may exist. Moves between sites and conformers are taken to be faster than the step. One calculator jumped between all these structures, which is the likely cause of any warning on its trajectory's energy.", "known_errors": ["Against 15 barriers of small molecules on Ru, Rh, Ir and NiAl, derived from measurements (three are those of functionals that match molecular beams, one of them RPBE), the mean absolute error was 0.41 eV (46% of the mean size) in rev-vdW-DF2, 0.50 (55%) in r²SCAN+rVV10, 0.35 (39%) in optB88-vdW and 0.16 (18%) in RPBE. On average rev-vdW-DF2 put the 7 from the gas 0.56 eV (77%) too low, the 5 splittings on the surface 0.29 eV (31%) too low and the 3 recombinations 0.28 eV (22%) too high. In rev-vdW-DF2, 29 differences between them of over 0.2 eV (0.87 on average) were 58% off, and 86% had the right sign. So rev-vdW-DF2 missed our pass mark (0.2 eV and 25%, with differences under 50% off and 85% right in sign). RPBE met it. Trends between faces are barely tested. No measured case had a halogen, a precursor or a large ligand, or was on Mo or a silicide.", "A random 162 steps were searched again on PET-MAD alone, about three times as hard and from another seed. In rev-vdW-DF2 its top was over 0.1 eV lower (about 14% of a typical barrier) in 24, and that much higher in 11. Only 10 of the lower ones were converged saddles that lead to the products, and those were at most 0.5 eV lower.", "As a test of the program alone, VASP made r²SCAN+rVV10 single points on the same structures for 1099 steps of smaller fragments without spin. Its barriers differed from our DFT code's by a mean 0.004 eV (0.6% of their mean size), and by at most 0.03."], "outcome": "The top is a saddle that was converged on DFT's forces, with a negative curvature along its mode. DFT relaxations from its two sides gave the structures before and after it. Those could stop at 0.05 eV/Å, so either may be a shelf and no true minimum.", "top_above_the_reactants_eV": {"rev-vdW-DF2": 1.13, "r²SCAN+rVV10": 1.38, "optB88-vdW": 1.12, "RPBE": 0.83, "range": "0.55 eV, 49% of their mean size (0.26 eV without RPBE)"}, "reaction_energy_eV": {"rev-vdW-DF2": -0.2, "r²SCAN+rVV10": -0.12, "optB88-vdW": -0.17, "RPBE": -0.48, "range": "0.36 eV, 148% of their mean size (0.08 eV without RPBE)", "signs": "agree"}, "rates": {"about": "By transition-state theory, at kT/h over the highest in free energy of the top and the two sides, with no tunnelling, diffusion or count of equivalent paths. Where two fragments meet, a constant is per site, and is to be multiplied by both coverages. The adsorbate's atoms vibrate harmonically on a rigid slab, with imaginary modes and those under 50 cm⁻¹ raised to that, which understates the entropy of what is loosely bound.", "°C": [200, 300, 400], "forward": {"rev-vdW-DF2_zero_point_change_to_the_top_eV": -0.16, "rev-vdW-DF2_prefactor_over_the_top_at_300_°C_per_s": "3.8e+13", "log10_rate_constant_per_s": {"rev-vdW-DF2": [3.2, 5.1, 6.4], "r²SCAN+rVV10": [0.5, 2.9, 4.6], "optB88-vdW": [3.3, 5.1, 6.5], "RPBE": [6.4, 7.7, 8.7], "range": [5.9, 4.8, 4.1], "range_without_RPBE": [2.8, 2.2, 1.9]}}, "backward": {"rev-vdW-DF2_zero_point_change_to_the_top_eV": -0.14, "rev-vdW-DF2_prefactor_over_the_top_at_300_°C_per_s": "8.0e+12", "log10_rate_constant_per_s": {"rev-vdW-DF2": [0.2, 2.4, 4.0], "r²SCAN+rVV10": [-1.6, 0.9, 2.7], "optB88-vdW": [0.6, 2.7, 4.3], "RPBE": [0.5, 2.7, 4.2], "range": [2.2, 1.8, 1.6], "range_without_RPBE": [2.2, 1.8, 1.6]}}}, "in_rev-vdW-DF2": {"apart": {"CHCCCHO*": "C to 2 Ir (×3); O to 2 Ir", "O*": "O to 2 Ir", "CHCCCO*": "C to 2 Ir (×3); C to 1 Ir", "OH*": "O to 2 Ir"}, "along_the_path": {"before": {"eV_against_the_top_on_the_structures_mesh": -0.69, "parting_C5–H6_Å": 1.11, "forming_H6–O8_Å": 2.12, "bonded": "C to 2 Ir (×3); O to 2 Ir"}, "top": {"eV_against_the_top_on_the_structures_mesh": 0.0, "parting_C5–H6_Å": 1.46, "forming_H6–O8_Å": 1.14, "bonded": "C to 2 Ir (×3); O to 2 Ir"}, "after": {"eV_against_the_top_on_the_structures_mesh": -0.66, "parting_C5–H6_Å": 2.28, "forming_H6–O8_Å": 0.97, "bonded": "C to 2 Ir (×3); O to 2 Ir"}}, "at_the_top": {"bonds_to_the_slab_Å": {"C1–Ir(s)": [2.13, 2.13], "C3–Ir(s)": [2.15, 2.15], "C4–Ir(s)": [2.09, 2.09], "O8–Ir(s)": [2.04, 2.04]}, "own_bonds_Å": {"C1–H2": 1.09, "C1–C3": 1.35, "C3–C4": 1.42, "C4–C5": 1.45, "C5–O7": 1.19, "H6–O8": 1.14}, "bader_charge_e": -0.97, "bader_charges_e": {"C1": -0.16, "H2": 0.14, "C3": -0.25, "C4": -0.16, "C5": 0.88, "H6": 0.41, "O7": -0.99, "O8": -0.84}, "work_function_eV": {"clean": 5.81, "with_it": 5.63}, "d_band_centre_of_the_bonded_atoms_when_clean_eV": -2.02, "largest_move_of_a_slab_atom_Å": 0.17, "wavenumbers_cm-1": "934i 31 134 202 265 285 322 339 349 380 432 477 511 522 734 798 851 875 1047 1065 1188 1554 1772 3141", "structure_Å": "C1 0.00 0.00 1.73; H2 0.00 0.68 2.58; C3 0.00 -1.33 1.48; C4 0.00 -2.75 1.52; C5 0.00 -3.58 2.72; H6 0.00 -4.93 2.17; O7 0.01 -3.41 3.89; O8 0.00 -5.87 1.52; Ir(s) -1.39 -0.35 0.16; Ir(s) 1.39 -0.35 0.15; Ir(s) -1.42 -3.16 0.04; Ir(s) 1.42 -3.16 0.04; Ir(s) -1.44 -5.88 0.07; Ir(s) 1.44 -5.88 0.07"}}, "run_times": ["a search for a fragment's poses with the learned potential PET-MAD (87 atoms): 1,340 s on 16 vCPUs (Intel Xeon).", "a search for a step's saddles with the learned potential PET-MAD (88 atoms): 2,562 s on 16 vCPUs (Intel Xeon).", "rev-vdW-DF2 search for a saddle and its ends in our DFT code, with the learned potential PET-MAD choosing the steps (88 atoms): 1,547 s on 16 vCPUs (Intel Xeon).", "rev-vdW-DF2 relaxation of a slab in our DFT code (80 atoms): 58 s on 16 vCPUs (Intel Xeon).", "rev-vdW-DF2 single point on a slab in our DFT code, with a search for lower electronic states, 3 runs (80 to 88 atoms): 29 to 977 s each on 16 vCPUs (AMD EPYC, Intel Xeon).", "r²SCAN+rVV10 single point on a slab in our DFT code, with a search for lower electronic states, 2 runs (80 to 88 atoms): 193 to 603 s each on 16 vCPUs (AMD EPYC, Intel Xeon).", "optB88-vdW single point on a slab in our DFT code, with a search for lower electronic states, 2 runs (80 to 88 atoms): 49 to 105 s each on 16 vCPUs (AMD EPYC).", "RPBE single point on a slab in our DFT code, with a search for lower electronic states, 2 runs (80 to 88 atoms): 51 to 56 s each on 16 vCPUs (AMD EPYC).", "searches for saddles and their ends with a learned potential, and not DFT (88 atoms): 5 s on one shared H100.", "rev-vdW-DF2 force constants of an adsorbate by finite differences in our DFT code, 2 runs (88 atoms): 528 to 1,161 s each on 16 vCPUs (AMD EPYC, Intel Xeon)."]}